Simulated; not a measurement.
{"formula": "ZnWO4", "space_group": "C2/c", "property": "Bader charges", "method": {"name": "r²SCAN+rVV10, with Bader's analysis of the density", "program": "our DFT code", "known_error": "In our tests on over 100 crystals, our DFT code's and VASP's mean charges of an element differed by 0.01 e in the median, and by about 0.3 e at most, in perchlorates, where our DFT code's match a calculation with all the electrons."}, "notes": ["Sites are numbered by element in the order of the structure's list, and are given only where an element's atoms differ by 0.05 e or more.", "A Bader charge is not an oxidation state: in a salt it's usually smaller, and in an alloy it also counts how the atoms share the space.", "Our own script averages the atoms' charges, and gives any maximum of the density on a bond between two like atoms of a non-metal or metalloid to those atoms.", "The values leave out spin–orbit coupling.", "The remaining notes are on the crystal's structure and ground state.", "In a wide-gap oxide of Ti, V, Nb, Ta, Mo or W, the gap in r²SCAN+rVV10 is typically 0 to 15% below the measured edge of absorption, by our tests."], "caution": "The crystal's structure or ground state is in some doubt; see the notes after the results.", "values": {"mean_charges_e": {"Zn": 1.43, "W": 3.08, "O": -1.13}, "charges_of_unlike_sites_e": {"O1": -1.21, "O2": -1.05}, "mean_basin_volumes_Å3": {"Zn": 9.8, "W": 9.1, "O": 12.9}}, "structure": {"cell": {"a": 6.424, "b": 12.383, "c": 4.757, "beta": 131.7}, "sites": [["Zn", "4e", 0, 0.119, 0.25], ["W", "4e", 0, 0.5914, 0.25], ["O", "8f", 0.2251, 0.4551, 0.2557], ["O", "8f", 0.2282, 0.3222, 0.7672]], "relaxed_in": "r²SCAN+rVV10", "starting_structure": "a calculated one from the Alexandria database"}, "ground_state": {"method": "r²SCAN+rVV10", "program": "our DFT code", "energy_above_hull_meV_per_atom": 67, "magnetic_order": "none"}, "notes_on_the_results": {"notes": ["The remaining notes are on the crystal's structure and ground state.", "The crystal lies 67 meV per atom above another structure of this formula, a measured one (COD 1520641) in space group P2/c."]}, "run_times": {"this_property": ["Our DFT code, r²SCAN+rVV10 single point with Bader charges (12 atoms, 252 k-points): 9 s on 16 vCPUs (AMD EPYC)."]}}